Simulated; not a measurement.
{"formula": "Pt5Cu6Ag", "space_group": "Cmmm", "property": "relaxed structure and formation energy", "method": {"name": "r²SCAN", "program": "our DFT code", "known_error": "On alloys and other crystals with few anions or none in our tests, it missed measured formation enthalpies by 0.05 eV per atom and volumes by 1.5% on average. Its competing phases and elements may have used any of our builds. Put on one zero, their energies agreed within 0.13 meV per atom in nine of ten, but about one magnetic run in fifty ended in another state."}, "notes": ["A learned potential took the relaxation's first steps, and DFT finished it. No distortion of lower symmetry was looked for, except any that an order of spins or orbitals brings, so the crystal may be unstable against one.", "The values with spin–orbit coupling rest on a further run, with no atom moved. All the others leave it out. In our tests on six compounds, our DFT code and VASP differed by 0.01 eV per atom on average in the coupling's effect on the formation energy.", "The hull is built from a list of measured and predicted phases of these elements, in the same method. Most of those were relaxed by a learned potential and then loosely by DFT, which in a few left the potential's cell as it was.", "In our tests the cohesive energies of 22 transition metals missed by 0.4 eV per atom on average, and a compound carries its elements' errors in proportion.", "The states at the Fermi level are averaged over about 0.1 eV.", "A label such as Pt1 counts that element's sites, in the structure's order.", "The formation energy is relative to fcc Pt, fcc Cu and fcc Ag.", "Our list of phases has no other structure of this formula, so none was compared."], "structure": {"cell": {"a": 3.939, "b": 11.805, "c": 7.009}, "sites": [["Pt", "2a", 0, 0, 0], ["Pt", "4i", 0, 0.3343, 0], ["Pt", "4j", 0, 0.3326, 0.5], ["Cu", "4l", 0, 0.5, 0.2486], ["Cu", "8n", 0, 0.1682, 0.2483], ["Ag", "2d", 0, 0, 0.5]], "relaxed_in": "r²SCAN", "before_relaxation": {"source": "a calculated one from the Alexandria database", "space_group": "Cmmm", "cell": {"a": 3.957, "b": 11.82, "c": 7.21}, "sites": [["Pt", "2a", 0, 0, 0], ["Pt", "4i", 0, 0.3342, 0], ["Pt", "4j", 0, 0.3322, 0.5], ["Cu", "4l", 0, 0.5, 0.2481], ["Cu", "8n", 0, 0.1683, 0.2481], ["Ag", "2d", 0, 0, 0.5]]}}, "values": {"formation_energy_eV_per_atom": -0.125, "energy_above_hull_meV_per_atom": 39, "cohesive_energy_eV_per_atom": 4.68, "band_gap_eV": 0.0, "states_at_fermi_level_per_eV_per_atom": 0.49, "unenhanced_sommerfeld_coefficient_mJ_per_K2_per_mol_of_atoms": 1.16, "density_g_per_cm3": 14.92, "volume_Å3_per_atom": 13.58, "magnetic_order": "none", "formation_energy_with_spin_orbit_eV_per_atom": -0.112, "band_gap_with_spin_orbit_eV": 0.0, "states_at_fermi_level_with_spin_orbit_per_eV_per_atom": 0.54, "dimensions_of_bonding": 3, "is_polar": false, "nearest_neighbours_Å": {"Pt–Cu": 2.62, "Cu–Ag": 2.64}, "neighbours": {"Pt1": "8 Cu (4 at 2.63 and 4 at 2.64 Å) and 4 Pt at 2.78 Å [cuboctahedron]", "Pt2": "8 Cu (4 at 2.62 and 4 at 2.63 Å) and 4 Pt (2 at 2.78 and 2 at 2.80 Å) [cuboctahedron]", "Pt3": "8 Cu (2 at 2.62, 4 at 2.64 and 2 at 2.65 Å), 2 Pt at 2.77 Å and 2 Ag at 2.79 Å [cuboctahedron]", "Cu1": "6 Pt (2 at 2.62, 2 at 2.63 and 2 at 2.65 Å), 2 Ag at 2.64 Å and 4 Cu at 2.80 Å [cuboctahedron]", "Cu2": "7 Pt (2 at 2.62, 2 at 2.63 and 3 at 2.64 Å), 1 Ag at 2.66 Å and 4 Cu (2 at 2.76 and 2 at 2.80 Å) [cuboctahedron]", "Ag": "8 Cu (4 at 2.64 and 4 at 2.66 Å) and 4 Pt at 2.79 Å [cuboctahedron]"}, "shortest_distances_of_other_pairs_Å": {"Ag–Ag": 3.94}, "lowest_mixture_of_other_formulas": [{"formula": "PtCu", "space_group": "R-3m", "share_of_atoms": 0.75, "formation_energy_eV_per_atom": -0.184, "structure_is_from": "the Materials Project"}, {"formula": "PtCu3", "space_group": "Pm-3m", "share_of_atoms": 0.167, "formation_energy_eV_per_atom": -0.158, "structure_is_from": "the Materials Project"}, {"formula": "Ag", "share_of_atoms": 0.083}], "energy_above_that_mixture_meV_per_atom": 39}, "notes_on_the_results": {"notes": ["No lower state came from starting with parallel spins."]}, "run_times": {"relaxation_and_ground_state": ["The learned potential PET-MAD, first guess at the structure, which DFT may not use (12 atoms): 15 s on 4 vCPUs (AMD EPYC).", "Our DFT code, r²SCAN single point, 5 runs (12 atoms): from 24 s (72 k-points, spin-polarised) to 74 s (540 k-points) on 4 vCPUs (Intel Xeon), summing to 3.9 min.", "Our DFT code, r²SCAN relaxation (12 atoms, 240 k-points, 6 steps): 18 s on 16 vCPUs (Intel Xeon).", "Our DFT code, r²SCAN single point with band energies (12 atoms, 300 k-points, bands at 244 k-points): 26 s on 16 vCPUs (Intel Xeon).", "Our DFT code, r²SCAN single point with density of states (12 atoms, 108 k-points, 864-point k-mesh for the density of states): 23 s on 16 vCPUs (Intel Xeon).", "Our DFT code, r²SCAN+SOC single point with density of states (12 atoms, 108 k-points, 864-point k-mesh for the density of states): 63 s on 16 vCPUs (Intel Xeon).", "Together these used 51 vCPU-minutes."]}}